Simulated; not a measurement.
{"formula": "CsRb2LaBr6", "space_group": "P2_1/c", "property": "refractive index and optical absorption", "method": {"name": "r²SCAN+rVV10 by independent particles, moved to HSE06's gap, without excitons, local fields, phonons or spin–orbit coupling", "program": "dft", "known_error": "In our tests on 54 crystals with direct gaps over 1.2 eV, it missed the refractive index measured below the gap by 3% on average, while Abbe numbers were about a quarter too high, and absorption near the edge was often only half the measured."}, "notes": ["r²SCAN+rVV10 misplaces the f levels of La, so the transitions from or to them are unreliable.", "The onsets rest on HSE06's gap, which is too narrow in such halides, and leave out excitons, which lower a real edge and so take back part of that error. In our tests on five, that gap lay from 1.5 eV under the measured edge of absorption to 0.3 above it.", "Coordinates of k are in the reciprocal axes of the conventional cell.", "The remaining notes are on the crystal's structure and ground state.", "The gap of a halide in r²SCAN+rVV10 is typically 25 to 35% too narrow, by our tests."], "caution": "Some of these results are doubtful; see the notes after them.", "values": {"refractive_index_at_long_wavelengths": 1.67, "electronic_permittivity": 2.78, "refractive_index_at_589_nm": 1.69, "refractive_index_at_589_nm_by_polarisation": {"at 14° from c": 1.69, "at 18° from a": 1.7, "along b": 1.7}, "birefringence_at_long_wavelengths": 0.011, "birefringence_at_589_nm": 0.011, "abbe_number": 37, "onset_of_direct_absorption_at_1_per_μm_eV": 5.81, "onset_above_band_gap_eV": 0.1, "onset_of_direct_absorption_at_10_per_μm_eV": 5.9, "direct_absorption_at_589_nm_per_μm": 0, "efficiency_of_an_ideal_solar_cell_0.5_μm_thick_by_direct_absorption_percent": 0.0}, "structure": {"cell": {"a": 8.086, "b": 8.982, "c": 13.276, "beta": 121.57}, "sites": [["Cs", "2a", 0, 0, 0], ["Rb", "4e", 0.1995, 0.086, 0.7369], ["La", "2d", 0.5, 0, 0.5], ["Br", "4e", 0.1497, 0.1634, 0.447], ["Br", "4e", 0.2565, 0.7301, 0.4034], ["Br", "4e", 0.4326, 0.0862, 0.2682]], "relaxed_in": "r²SCAN+rVV10", "starting_structure": "a calculated one from the Alexandria database"}, "ground_state": {"method": "r²SCAN+rVV10", "program": "dft", "energy_above_hull_meV_per_atom": 59, "magnetic_order": "none"}, "notes_on_the_results": {"notes": ["Every transition is moved up by 1.19 eV, which makes the least direct gap 5.77 eV, as in HSE06. The band gap in HSE06 is 5.71 eV, and without phonons nothing is absorbed between the two.", "The transition across r²SCAN+rVV10's least direct gap, at the zone-boundary point k = (0, 0.5, 0.5), is forbidden or nearly so: its Kane energy 2|p|²/m is under 0.01 eV. The first transition at that point whose mean Kane energy is 1 eV or more lies 0.81 eV higher.", "The polarisations' onsets lie close together: their spread, from where one reaches 1 per μm to where all do, is 0.02 eV.", "Up to 13 eV, the mean ε₂, smoothed by 0.1 eV, has peaks of 0.78 at 6.1 eV, 4.4 at 6.9 eV and 4.0 at 9.0 eV.", "Spin–orbit coupling, which is left out, narrows the least direct gap by 0.14 eV, and may move the onsets by as much."]}, "run_times": {"this_property": ["HSE06 single point with band energies (20 atoms, 8 k-points, bands at 6 k-points): 23 s on 32 vCPUs (Intel Xeon).", "r²SCAN+rVV10 single point with independent-particle optics (20 atoms, 24 k-points, 240 bands, k·p interpolation between the k-points): 83 s on 16 vCPUs (Intel Xeon).", "r²SCAN+rVV10 single point with independent-particle optics (20 atoms, 24 k-points, 1 k-point for the optics, 95 empty bands): 32 s on 16 vCPUs (Intel Xeon).", "Together these used 43 vCPU-minutes."]}}